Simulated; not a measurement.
{"formula": "SrCu2F6", "space_group": "C2/m", "property": "electronic permittivity and Born charges", "method": {"name": "HSE06 perturbation theory, with the ions held, on the structure from r²SCAN, in its magnetic order", "program": "dft", "known_error": "In our tests of HSE06 on 15 magnetic insulators, beside four in which it gave no value or didn't finish, the electronic permittivity was typically 6% from the measured one, and no crystal's mean error was much over 10%, except in two compounds of Eu, whose values were 20 and 51% too high."}, "notes": ["The indices and the reflectance, at normal incidence, hold well below the gap and above the vibrations, and the polarisability is by Clausius and Mossotti's relation. A single permittivity is a mean over directions, and the single index and the reflectance follow from the mean electronic permittivity. The principal indices are listed lowest first, and the birefringence is their spread.", "Tensors have x along a and y in the plane of a and b, and a Born tensor is that of the atom at its site's listed position, with a row for each direction of the field. An element's sites are numbered in the structure's order.", "The structure's stability wasn't tested in HSE06.", "The remaining notes are on the crystal's structure and ground state.", "r²SCAN can choose the wrong magnetic order, or give one to a crystal that really has none."], "caution": "The crystal's structure or ground state is in some doubt; see the notes after the results.", "values": {"electronic_permittivity": 2.17, "refractive_index": 1.47, "principal_refractive_indices": [1.436, 1.475, 1.504], "birefringence": 0.067, "reflectance_below_the_gap": 0.036, "electronic_polarisability_Å3_per_formula_unit": 8.6, "electronic_permittivity_tensor": [[2.12, 0, 0.06], [0, 2.26, 0], [0.06, 0, 2.11]], "born_charges_e": [{"site": "Sr", "mean": 2.51, "tensor": [[2.31, 0, 0.03], [0, 2.47, 0], [-0.07, 0, 2.74]]}, {"site": "Cu", "mean": 2.02, "tensor": [[2.0, 0, 0.14], [0, 2.32, 0], [0.19, 0, 1.74]]}, {"site": "F1", "mean": -1.05, "tensor": [[-0.92, 0, -0.33], [0, -1.29, 0], [-0.35, 0, -0.96]]}, {"site": "F2", "mean": -1.11, "tensor": [[-1.12, 0.09, 0.09], [0.06, -1.13, 0.38], [0.1, 0.39, -1.08]]}]}, "structure": {"cell": {"a": 5.653, "b": 8.763, "c": 5.216, "beta": 94.78}, "sites": [["Sr", "2a", 0, 0, 0], ["Cu", "4h", 0, 0.3312, 0.5], ["F", "4i", 0.3678, 0, 0.2924], ["F", "8j", 0.1607, 0.1857, 0.7176]], "relaxed_in": "r²SCAN", "starting_structure": "a calculated one from the Alexandria database"}, "ground_state": {"method": "r²SCAN", "program": "dft", "energy_above_hull_meV_per_atom": 41, "magnetic_order": "antiferromagnetic"}, "notes_on_the_results": {"notes": ["The remaining notes are on the crystal's structure and ground state.", "The crystal's relaxation began in space group P-31m with 9 atoms in the primitive cell, and didn't keep that symmetry.", "Without a U, the gap in r²SCAN of a compound with moments on an open d shell can be several times too narrow."]}, "run_times": {"this_property": ["HSE06 single point (18 atoms, 16 k-points, spin-polarised): 28 s on 16 vCPUs (Intel Xeon).", "HSE06 DFPT permittivity and Born charges with their ground state (18 atoms, 16 k-points, further k-points of its own for the field's response, spin-polarised): 3.5 min on 32 vCPUs (Intel Xeon).", "Together these used 2.0 vCPU-hours."]}}